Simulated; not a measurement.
{"formula": "Zn2SnSiN4", "space_group": "Pmn2_1", "property": "point defect", "of": {"defect": "Si vacancy"}, "method": {"name": "HSE06 supercell at one k-point, with the atoms held where r²SCAN left them after a search in PBEsol, and corrected for its size", "program": "VASP 6.6.1, with our DFT code for the band gap and the permittivities, and pydefect 0.10.1 for the correction"}, "notes": ["Charges from +2 to −4 were calculated, in a supercell of 64 atoms whose images lie 10.0 Å apart. There, at one mean-value k-point, away from Γ, VASP relaxed 57 defect structures with PBEsol, and then, with r²SCAN, the best at each charge that the defect held. A relaxation stops, often at its first step in the second functional, once it is predicted to gain under 4 meV more in the first or 8 meV in the second, and that gain is counted. One that runs out of steps may have up to 50 meV left. The size correction (after Kumagai and Oba) uses a static permittivity of 9.6 to 11.1 by axis.", "At a charge of −2 or above, the vacancy's holes can bond the anions around it in many ways. So further starting structures brought those anions together, or moved one towards the empty site. The most promising new structures, if any, were also relaxed in r²SCAN, and count where it finds them clearly lower. A still lower one isn't ruled out.", "The remaining notes are on the crystal's structure and ground state.", "The gap in r²SCAN is typically 20 to 30% too narrow, by our tests."], "caution": "Some of these results are doubtful; see the notes after them.", "structure": {"cell": {"a": 6.348, "b": 5.623, "c": 5.256}, "sites": [["Zn", "4b", 0.2486, 0.1654, 0], ["Sn", "2a", 0, 0.347, 0.5001], ["Si", "2a", 0, 0.6733, 0.0013], ["N", "2a", 0, 0.3771, 0.8934], ["N", "2a", 0, 0.6765, 0.3331], ["N", "4b", 0.2246, 0.8224, 0.8881]], "relaxed_in": "r²SCAN", "starting_structure": "a calculated one from the Alexandria database"}, "values": {"host_band_gap_eV": 2.55, "stable_charges": [2, 1, 0], "transition_levels": [{"charges": "+2/+1", "above_valence_band_eV": 1.26, "below_conduction_band_eV": 1.29}, {"charges": "+1/0", "above_valence_band_eV": 1.67, "below_conduction_band_eV": 0.88}]}, "ground_state": {"method": "r²SCAN", "program": "our DFT code", "energy_above_hull_meV_per_atom": 21, "magnetic_order": "none"}, "notes_on_the_results": {"notes": ["VASP then ran HSE06 on five of the defect's structures and on the perfect cell, with the atoms held. Those are the states that were stable in r²SCAN or might become so, and the hybrid hasn't tested any other charge. The valence-band top is the perfect cell's highest level, moved by r²SCAN's step from its k-point to the true top, and the gap of 2.6 eV is HSE06's by our DFT code. These values leave out spin–orbit coupling, which hardly changes the ground state's gap.", "As the Fermi level rises through the gap, the defect's charge goes from +2 to +1, then 0. (+2/+1) lies 1.26 eV above the valence-band top and 1.29 eV below the conduction-band bottom. (+1/0) lies 1.67 eV above the valence-band top and 0.88 eV below the conduction-band bottom. No negative state was found to be stable in the gap (though the crossing (0/−1) lies only 0.07 eV inside the conduction band).", "Counting from the valence-band top, the study from r²SCAN's energies, in the same gap, has (+2/+1) at 1.34 eV; (+1/0) at 1.68 eV; (0/−1) at 2.42 eV.", "At a charge of 0, one N atom nearby moves 1.9 Å, into the empty site, and then has 3 N at 1.44 to 1.51 Å. At a charge of +1, with one unpaired electron and 47% of the atoms' spin on one N, one N atom nearby moves 2.2 Å, into the empty site, and then has 3 N at 1.39 to 1.43 Å. At a charge of +2, one N atom nearby moves 2.3 Å, into the empty site, and then has 3 N at 1.33 to 1.41 Å.", "At a charge of −2, HSE06 leaves a force of 1.9 eV/Å, net of any in the perfect cell, on an atom of a localised state that misses being stable by 0.32 eV, so that state might gain up to some tenths of an eV by relaxing.", "At a charge of 0, +1 and +2 it has in effect become N on Si's site beside a vacancy of N. No barrier to that change was calculated, so a plain vacancy may persist, with other levels. Only the nearest neighbours are listed, so longer bonds may be left out.", "HSE06 often makes so wide a gap too narrow, by a few tenths of an eV or, in the widest, by over 2 eV, so levels may lie further from one edge or both than is given, and one just inside the true gap may be missed."], "on_the_method": {"known_error": "This sort of defect wasn't checked systematically, but donors' levels deeper than 0.1 eV were 0.3 eV from measured ones on average, and anion vacancies' 0.5 eV."}}, "run_times": {"this_property": ["Our DFT code, r²SCAN single point (16 atoms, 48 k-points): 18 s on 4 vCPUs (Intel Xeon Platinum 8124M).", "Our DFT code, HSE06 single point (16 atoms, 54 k-points): 41 s on 16 vCPUs (AMD EPYC).", "Our DFT code, r²SCAN single point with band energies (16 atoms, 108 k-points, bands at 4 k-points): 18 s on 4 vCPUs (AMD EPYC).", "Our DFT code, r²SCAN DFPT Γ-point phonons, permittivity and Born charges with their ground state (16 atoms, 96 k-points, further k-points of its own for the field's response): 69 s on 16 vCPUs (AMD EPYC).", "pydefect, finite-size charge corrections, 52 runs: 2 to 3 s each on 4 vCPUs, summing to 1.9 min.", "Its runs, timed or not, include those on the perfect crystal, and the semilocal search for the defect's structures."]}}